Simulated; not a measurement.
{"step": "HCOOH* → CHOH* + O*", "covered_by": "PhEt*, 3 in the cell, or 1.7 a nm²", "abbreviations": {"PhEt": "ethylbenzene, C8H10"}, "face": "Mo(110)", "about": "Part of a network of reactions for the thermal atomic layer deposition of Mo on itself. The slab was cut from the crystal at rev-vdW-DF2's lattice (a = 3.149 Å), and is 6.7 Å thick, with its lowest 50% of atoms held. In rev-vdW-DF2's tests of this slab with Cl, CO and an adatom, a finer k-mesh than the energies' moved an energy of adsorption by up to 0.03 eV (1.5%), a wider cell (where the site was the same) by 0.02 eV (0.8%), and more held layers by 0.02 eV (0.9%), where the percentages are of those energies' mean size. ", "method": "Plane-wave PAW DFT in our DFT code. rev-vdW-DF2 made the structures and vibrations, from starts that learned potentials proposed, and r²SCAN+rVV10, optB88-vdW and RPBE are single points on those structures. optB88-vdW is close kin to rev-vdW-DF2, so their agreement shows little. RPBE has no dispersion, so it binds large fragments too weakly, to the slab and to each other. A star marks what is adsorbed. Energies are electronic, with no zero-point energy unless they say so. PET-MAD ran with D3 dispersion. The slab is Mo100, with its lowest 50 atoms held, in a cell of 1.75 nm² by 25 Å, with a dipole correction. Its k-mesh is 2×2 shifted for structures and 3×3 for energies, which are extrapolated from a Gaussian smearing of 0.2 eV. Each energy had a search for lower electronic states. rev-vdW-DF2's also tested for a magnet, and the other methods have spin only where it found one. In a bond or a structure the slab's atoms are marked (s) and the layer's (l), and z is from the slab's highest atom under the layer alone. Atoms count as bonded within 1.22 times the sum of their covalent radii plus 0.1 Å, and hollows of different stacking aren't told apart. Wavenumbers are with the slab held still, so by the reduced mass the stretch of a bond to one of its atoms is too low, by up to about half where that atom is much the lighter. The layer is held still too, so the stretch of a heavy atom's bond to one of its light atoms can be several times too low. The layer's copies are spectators, and whatever the equation names is added to them. Every structure has that same count, which stay whole on the slab but are arranged anew, and its energy is taken against the layer alone, as its own search arranged it, which needn't be the lowest way. What is added can squeeze the spectators into the rest of a small cell, which can cost more than on a wide face at this coverage. Only a metal atom that is added, bare or in a complex, may bond to spectators, and not if one of its ligands is their like. Any other bond to one counts as another species, and so as another step. Whether such a layer would form, or last at a process's temperature, isn't tested here. Each reactant and product is at its lowest found, in a cell of its own with the whole layer.", "the_layer_alone_in_rev-vdW-DF2": {"copies_by_their_bonds": {"C to 1 Mo (×3); C to 2 Mo (×2); C to 3 Mo": 3}}, "search": "The learned potential PET-MAD began 18 scans and 40 guesses with the bonds half made, tried tops in 64 further arrangements of the spectators, and refined the lowest. DFT tried 3 of its lowest paths, and a lower one may exist. Moves between sites, of the spectators too, are taken to be faster than the step.", "known_errors": ["Against 15 barriers of small molecules on Ru, Rh, Ir and NiAl, derived from measurements (three are those of functionals that match molecular beams, one of them RPBE), the mean absolute error was 0.41 eV (46% of the mean size) in rev-vdW-DF2, 0.50 (55%) in r²SCAN+rVV10, 0.35 (39%) in optB88-vdW and 0.16 (18%) in RPBE. On average rev-vdW-DF2 put the 7 from the gas 0.56 eV (77%) too low, the 5 splittings on the surface 0.29 eV (31%) too low and the 3 recombinations 0.28 eV (22%) too high. In rev-vdW-DF2, 29 differences between them of over 0.2 eV (0.87 on average) were 58% off, and 86% had the right sign. So rev-vdW-DF2 missed our pass mark (0.2 eV and 25%, with differences under 50% off and 85% right in sign). RPBE met it. Trends between faces are barely tested. No measured case had a halogen, a precursor or a large ligand, or was on Mo or a silicide.", "That check is of clean faces. Among spectators only two values were checked, water's binding among O on Ru and CO's barrier to burning among O on Rh (with 0.44 of a layer, against the measured 0.5), and the mean absolute error was 0.18 eV (20% of the mean size) in rev-vdW-DF2, 0.33 (37%) in r²SCAN+rVV10, 0.18 (21%) in optB88-vdW and 0.27 (30%) in RPBE. These are too few for a pass.", "A lower arrangement may exist. A fragment that is no step's reactant has seldom had such a start.", "Of 161 random states and tops on covered faces, a search twice as long from another seed found one lower by over 0.1 eV for 29 (18%), by 1.12 eV at most, and only a higher one for 25. It found one for 1 of the 2 that had none.", "In 14 random cases with no spin in the narrower cells, VASP's r²SCAN+rVV10 gave the saddles' heights over their two ends within 0.008 eV of this program's on average (1.0% of their mean size), and 0.04 eV at worst."], "outcome": "The top is a saddle that was converged on DFT's forces, with a negative curvature along its mode. DFT relaxations from its two sides gave the structures before and after it. Those could stop at 0.05 eV/Å, so either may be a shelf and no true minimum.", "top_above_the_reactants_eV": {"covered": {"rev-vdW-DF2": 0.53, "r²SCAN+rVV10": 0.56, "optB88-vdW": 0.53, "RPBE": 0.45, "range": "0.11 eV, 21% of their mean size (0.03 eV without RPBE)"}, "clean": {"rev-vdW-DF2": 0.38, "r²SCAN+rVV10": 0.4, "optB88-vdW": 0.36, "RPBE": 0.39}}, "top_above_the_free_molecule_eV": {"covered": {"rev-vdW-DF2": -1.18, "r²SCAN+rVV10": -1.4, "optB88-vdW": -1.24, "RPBE": 0.02, "range": "1.42 eV, 148% of their mean size (0.22 eV without RPBE)", "signs": "too near zero to tell"}, "clean": {"rev-vdW-DF2": -1.31, "r²SCAN+rVV10": -1.54, "optB88-vdW": -1.36, "RPBE": -0.28}}, "top_above_the_products_eV": {"covered": {"rev-vdW-DF2": 1.6, "r²SCAN+rVV10": 1.7, "optB88-vdW": 1.55, "RPBE": 1.64, "range": "0.15 eV, 9% of their mean size (0.15 eV without RPBE)"}, "clean": {"rev-vdW-DF2": 1.51, "r²SCAN+rVV10": 1.61, "optB88-vdW": 1.46, "RPBE": 1.51}}, "reaction_energy_eV": {"covered": {"rev-vdW-DF2": -1.07, "r²SCAN+rVV10": -1.15, "optB88-vdW": -1.02, "RPBE": -1.19, "range": "0.17 eV, 15% of their mean size (0.13 eV without RPBE)", "signs": "agree"}, "clean": {"rev-vdW-DF2": -1.13, "r²SCAN+rVV10": -1.21, "optB88-vdW": -1.1, "RPBE": -1.12}}, "rise_of_the_top_from_the_clean_face_eV": {"rev-vdW-DF2": 0.14, "r²SCAN+rVV10": 0.14, "optB88-vdW": 0.12, "RPBE": 0.3, "range": "0.18 eV, 103% of their mean size (0.02 eV without RPBE)", "signs": "agree"}, "rates": {"about": "By transition-state theory, at kT/h over the highest in free energy of the top and the two sides, with no tunnelling, diffusion or count of equivalent paths. Where two fragments meet, a constant is per site, and is to be multiplied by both coverages. The adsorbate's atoms vibrate harmonically on a rigid slab, with imaginary modes and those under 50 cm⁻¹ raised to that, which understates the entropy of what is loosely bound. They leave out the layer's own vibrations and the entropy of its arrangements.", "°C": [200, 300, 400], "forward": {"rev-vdW-DF2_zero_point_change_to_the_top_eV": -0.05, "rev-vdW-DF2_prefactor_over_the_top_at_300_°C_per_s": "9.4e+12", "log10_rate_constant_per_s": {"rev-vdW-DF2": [7.9, 8.8, 9.5], "r²SCAN+rVV10": [7.6, 8.6, 9.3], "optB88-vdW": [7.9, 8.8, 9.5], "RPBE": [8.7, 9.5, 10.1], "range": [1.1, 0.9, 0.8], "range_without_RPBE": [0.3, 0.2, 0.2]}}, "backward": {"rev-vdW-DF2_zero_point_change_to_the_top_eV": 0.04, "rev-vdW-DF2_prefactor_over_the_top_at_300_°C_per_s": "4.8e+12", "log10_rate_constant_per_s": {"rev-vdW-DF2": [-4.8, -1.7, 0.4], "r²SCAN+rVV10": [-5.9, -2.6, -0.4], "optB88-vdW": [-4.3, -1.3, 0.8], "RPBE": [-5.2, -2.1, 0.1], "range": [1.6, 1.3, 1.2], "range_without_RPBE": [1.6, 1.3, 1.2]}}, "from_the_gas": {"about": "Of an ideal gas that is trapped at every collision, and then either leaves or takes this step, on 15 sites a nm². It assumes a free way to where the path begins, which may be a ready hole in the layer, so the real chance may be orders of magnitude lower.", "collisions_per_site_and_s_at_10_Pa": [12000.0, 11000.0, 10000.0], "log10_chance_per_collision_if_the_way_in_is_free": {"rev-vdW-DF2": [0.0, 0.0, 0.0], "r²SCAN+rVV10": [0.0, 0.0, 0.0], "optB88-vdW": [0.0, 0.0, 0.0], "RPBE": [-4.8, -4.8, -4.7], "range": [4.8, 4.8, 4.7], "range_without_RPBE": [0.0, 0.0, 0.0]}}}, "in_rev-vdW-DF2": {"apart": {"HCOOH*": "O to 2 Mo; C to 1 Mo; O to 1 Mo", "CHOH*": "C to 3 Mo; O to 1 Mo", "O*": "O to 3 Mo"}, "along_the_path": {"before": {"eV_against_the_top_on_the_structures_mesh": -0.5, "parting_O1–C2_Å": 1.41, "bonded": "O to 2 Mo; C to 1 Mo; O to 1 Mo"}, "top": {"eV_against_the_top_on_the_structures_mesh": 0.0, "parting_O1–C2_Å": 1.94, "bonded": "O to 3 Mo; C to 1 Mo; O to 1 Mo"}, "after": {"eV_against_the_top_on_the_structures_mesh": -1.34, "parting_O1–C2_Å": 2.79, "bonded": "O to 3 Mo; C to 2 Mo; O to 1 Mo"}}, "at_the_top": {"bonds_to_the_slab_Å": {"O1–Mo(s)": [2.06, 2.06, 2.29], "C2–Mo(s)": [2.08], "O4–Mo(s)": [2.37]}, "own_bonds_Å": {"C2–H3": 1.1, "C2–O4": 1.38, "O4–H5": 0.98}, "bader_charge_e": -1.22, "bader_charges_e": {"O1": -1.03, "C2": 0.34, "H3": 0.04, "O4": -1.13, "H5": 0.56}, "work_function_eV": {"the_layer_alone": 3.58, "with_it": 3.38}, "wavenumbers_cm-1": "337i 156 200 266 275 369 409 454 500 852 1030 1116 1299 2939 3428", "to_the_nearest_spectators_Å": ["O4–H(l) 2.38", "H3–H(l) 2.45", "O1–H(l) 3.14"], "structure_Å": "O1 0.00 0.00 1.20; C2 1.77 0.36 1.92; H3 1.40 0.81 2.86; O4 2.21 -0.93 2.12; H5 1.71 -1.43 2.80; Mo(s) -1.18 1.05 -0.13; Mo(s) -0.20 -1.56 -0.14; Mo(s) 1.62 1.04 -0.04; Mo(s) 2.58 -1.63 -0.12; H(l) 4.45 -1.57 2.59; H(l) 1.38 3.25 2.65; H(l) -1.17 -2.44 2.79"}}, "notes": ["Some of the clean face's values are from a cell of another width."], "doubts": ["The barrier to getting through the layer from the gas has no estimate here, and may be what limits this step.", "Some of these results are doubtful; see the notes after them."], "notes_on_the_results": {"doubts": ["In rev-vdW-DF2 1 of 5 starts of CHOH* on the clean face didn't stay as they were. The lowest of those became COH* + H*, 0.67 eV below the given state, which may be short-lived."]}, "run_times": ["a search for a fragment's layers with the learned potential PET-MAD (226 atoms): 3,383 s on 16 vCPUs (AMD EPYC).", "anneals by molecular dynamics, and relaxations with a learned potential, and not DFT (154 atoms): 136 s on one shared H100.", "relaxations with a learned potential, and not DFT (154 atoms): 2 s on one shared H100.", "rev-vdW-DF2 relaxation of a slab in our DFT code, 5 runs (154 atoms): 256 to 533 s each on 16 vCPUs (AMD EPYC).", "a run of our DFT code that needed more memory, 2 runs (154 to 159 atoms): 186 to 369 s each on 16 vCPUs (AMD EPYC).", "rev-vdW-DF2 single point on a slab in our DFT code, with a search for lower electronic states, 2 runs (154 to 159 atoms): 259 to 338 s each on 32 vCPUs (AMD EPYC).", "a search for a fragment's poses with the learned potential PET-MAD (105 atoms): 440 s on 16 vCPUs (AMD EPYC).", "a search for a step's saddles with the learned potential PET-MAD, 2 runs (105 to 159 atoms): 1,589 to 2,276 s each on 16 vCPUs (AMD EPYC).", "a search for a fragment's poses among spectators with the learned potential PET-MAD (159 atoms): 808 s on 16 vCPUs (AMD EPYC).", "rev-vdW-DF2 search for a saddle and its ends in our DFT code, with the learned potential PET-MAD choosing the steps (159 atoms): 2,580 s on 16 vCPUs (AMD EPYC).", "rev-vdW-DF2 single point on a slab in our DFT code, with a search for lower electronic states, 2 runs (154 atoms): 61 to 548 s each on 16 vCPUs (AMD EPYC).", "r²SCAN+rVV10 single point on a slab in our DFT code, with a search for lower electronic states, 2 runs (154 to 159 atoms): 332 to 366 s each on 16 vCPUs (AMD EPYC).", "optB88-vdW single point on a slab in our DFT code, with a search for lower electronic states, 2 runs (154 to 159 atoms): 117 to 378 s each on 16 vCPUs (AMD EPYC, Intel Xeon).", "RPBE single point on a slab in our DFT code, with a search for lower electronic states, 2 runs (154 to 159 atoms): 88 to 120 s each on 16 vCPUs (AMD EPYC).", "rev-vdW-DF2 force constants of an adsorbate by finite differences in our DFT code (159 atoms): 1,474 s on 16 vCPUs (AMD EPYC)."]}